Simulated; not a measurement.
{"formula": "TaV2", "space_group": "Fd-3m", "property": "the elastic constants, and the bulk, shear and Young's moduli", "method": {"name": "small strains, starting from the crystal as relaxed in r²SCAN", "program": "VASP 6.6.1", "run_in": "r²SCAN", "as_run": ["VASP strained the relaxed crystal, in r²SCAN."], "in_general": "The cell is strained slightly along each independent direction, its atoms are relaxed, and the elastic constants are read from the stresses, in the ground state's own method and magnetic order. The moduli are Hill's means for a dense polycrystal at 0 K. They say how a perfect crystal gives at first, and nothing of when it yields or breaks. Our DFT code, VASP or ABINIT gives the forces and stresses, and our own scripts fit the constants to them. Outside our DFT code they also relax the atoms, and they correct VASP's stress for its cutoff."}, "notes": ["VASP strained the relaxed crystal, in r²SCAN."], "values": {"bulk_modulus_in_GPa": 206, "shear_modulus_in_GPa": 32, "Young's_modulus_in_GPa": 90}, "structure": {"origin_choice": 2, "cell": {"a": 7.099}, "sites": [["Ta", "8a", 0.125, 0.125, 0.125], ["V", "16d", 0.5, 0.5, 0.5]], "relaxed_in": "r²SCAN", "starting_structure": "a measured one from the Crystallography Open Database"}, "notes_on_the_results": {"notes": ["Elastic constants in GPa (atoms relaxed under strains of about 2%): C₁₁ = 266, C₁₂ = 177, C₄₄ = 25.2.", "A polycrystal, by Hill's mean: bulk modulus 206 GPa, shear modulus 31.7 GPa, Young's modulus 90.5 GPa, Poisson's ratio 0.43."]}, "run_times": {"this_calculation": ["The learned potential PET-OMat, finite-difference Hessian to precondition DFT's relaxation, 2 runs (6 atoms): 7 s each on 4 vCPUs (Intel Xeon).", "VASP, r²SCAN relaxation in a fixed cell for the elastic constants (6 atoms, 14×14×14 k-mesh, 2 steps): 10 min on 32 vCPUs (Intel Xeon).", "VASP, r²SCAN relaxation in a fixed cell for the elastic constants (6 atoms, 14×14×14 k-mesh, 2 steps): 17 min on 16 vCPUs (Intel Xeon).", "Together these used 10 vCPU-hours."]}}